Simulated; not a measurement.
{"formula": "CrVO3", "space_group": "P1", "property": "effective masses", "method": {"name": "r²SCAN+U without spin–orbit coupling or phonons, as the bare bands' conductivity masses, averaged over each edge's carriers at 300 K", "program": "The DFT code and BoltzTraP2 26.3.1"}, "notes": ["A carrier's mass is the harmonic mean over directions.", "The distance to the next band is the least at one k-point, among the states within 0.1 eV of the edge.", "The moments are held in their order, which a real crystal may have lost at 300 K. Another order, even of nearly the same energy, can halve or double a heavy mass.", "Values are capped at 50 mₑ. A heavier mass is only rough, and the interpolation's noise can make it far too light.", "These masses can depend strongly on the U, and with the same U two codes differed by a quarter in one of our tests. Real carriers in such a crystal may hop as small polarons, which are left out.", "The remaining notes are on the crystal's structure and ground state.", "In our tests on oxides, the gap in r²SCAN with a U missed measured ones by 0.5 eV on average, and was about as often too wide as too narrow.", "r²SCAN+U can choose the wrong magnetic order, or give one to a crystal that really has none."], "caution": "Some of these results are doubtful; see the notes after them.", "values": {"electron_mass_mₑ": 9.8, "electron_masses_by_direction_mₑ": {"at 17° from the normal to the ac plane": 4.4, "at 4° from a": 13, "normal to the ab plane": "over 50"}, "electron_density_of_states_mass_mₑ": 8.8, "effective_density_of_conduction_states_at_300_K_per_cm3": 6.6e+20, "distance_to_the_next_conduction_band_of_its_spin_eV": 0.04, "hole_mass_mₑ": 9.5, "hole_masses_by_direction_mₑ": {"at 11° from b": 4.7, "at 14° from the normal to the bc plane": 9.9, "normal to the ab plane": "over 50"}, "hole_density_of_states_mass_mₑ": 6.2, "effective_density_of_valence_states_at_300_K_per_cm3": 3.9e+20, "distance_to_the_next_valence_band_of_its_spin_eV": 0.07}, "structure": {"cell": {"a": 5.01, "b": 5.405, "c": 8.647, "alpha": 105.05, "beta": 90.01, "gamma": 117.45}, "sites": [["Cr", "1a", 0, 0, 0], ["Cr", "1a", 0.0378, 0.0836, 0.348], ["Cr", "1a", 0.2909, 0.5869, 0.0986], ["Cr", "1a", 0.7918, 0.5848, 0.6015], ["V", "1a", 0.249, 0.491, 0.7481], ["V", "1a", 0.4911, 0.9882, 0.4987], ["V", "1a", 0.549, 0.0911, 0.8494], ["V", "1a", 0.7419, 0.4897, 0.2487], ["O", "1a", 0.1984, 0.7935, 0.297], ["O", "1a", 0.238, 0.7917, 0.6483], ["O", "1a", 0.2433, 0.7926, 0.9511], ["O", "1a", 0.2926, 0.2913, 0.2028], ["O", "1a", 0.295, 0.2969, 0.8993], ["O", "1a", 0.3358, 0.2959, 0.5481], ["O", "1a", 0.7103, 0.7925, 0.8001], ["O", "1a", 0.7406, 0.7941, 0.1471], ["O", "1a", 0.7437, 0.7927, 0.4539], ["O", "1a", 0.7985, 0.2932, 0.3985], ["O", "1a", 0.7907, 0.2887, 0.7013], ["O", "1a", 0.8404, 0.2917, 0.0485]], "relaxed_in": "r²SCAN+U (U = 1 eV on Cr and 1 eV on V)", "starting_structure": "a calculated one from the Materials Project"}, "ground_state": {"method": "r²SCAN+U", "program": "dft", "energy_above_hull_meV_per_atom": 9, "magnetic_order": "antiferromagnetic"}, "notes_on_the_results": {"notes": ["Electrons: 4.38 mₑ at 17° from the normal to the ac plane, 12.8 at 4° from a and 1100 normal to the ab plane, with a harmonic mean of 9.76. Their density-of-states mass, with all bands and valleys, is 8.81 mₑ. At the edge's own wavevector, the next band of its spin lies 0.13 eV higher. Among the states within 0.1 eV of the edge, that vertical distance falls to about 0.04 eV.", "Holes: 4.67 mₑ at 11° from b, 9.89 at 14° from the normal to the bc plane and 2300 normal to the ab plane, with a harmonic mean of 9.51. Their density-of-states mass, with all bands and valleys, is 6.22 mₑ. At the edge's own wavevector, the next band of its spin lies 0.13 eV lower. Among the states within 0.1 eV of the edge, that vertical distance falls to about 0.07 eV.", "The gap of these bands, 1.17 eV, is well under HSE06's, 2.62, but HSE06 can overstate the gaps of such compounds, so either may be the nearer.", "The magnetic cell is twice as large as the crystal's primitive cell. That folds the bands, so the next band can be the same one, brought from another wavevector."], "on_the_method": {"known_error": "We have no test on magnets or on bands as narrow as its electrons' and holes', whose masses depend strongly on the functional and the U, and whose real carriers often hop as small polarons."}}, "run_times": {"this_property": ["r²SCAN+U single point with band energies, 5 runs (40 atoms, 128 k-points, spin-polarised): from 2.4 min (bands at 2 k-points) to 17 min (bands at 320 k-points) on 16 vCPUs, summing to 34 min.", "BoltzTraP2, band interpolation and Boltzmann transport (40 atoms, 22 bands, 272 irreducible k-points): 7 s on 4 vCPUs (Intel Xeon).", "Together these used 9.0 vCPU-hours."]}}